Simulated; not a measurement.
{"material": "Hf0.5Zr0.5O2 with Ba on 3.12% of the cation sites and compensating vacancies on 1.56% of the O sites, as a (001) film at +1% biaxial strain", "series": ["Hf0.5Zr0.5O2 with 1 X on cation sites and 1 anion vacancy, in a cell of 32 formula units, as a (001) film at +1% strain: the element X changes", "Hf0.5Zr0.5O2 with 1 Ba on cation sites and 1 anion vacancy, in a cell of 32 formula units, as a (001) film: the strain changes", "Fluorite oxides with 1 Ba on cation sites and 1 anion vacancy, in a cell of 32 formula units, as a (001) film at +1% strain: the host changes"], "method": "Plane-wave PAW DFT in our DFT code, with static nuclei, in a neutral periodic cell of 32 formula units, Zr16Hf15BaO63. Structures were searched with the learned potential PET-MAD, which also proposed the steps, and relaxed on r²SCAN+rVV10's forces at the k-point (¼, ¼, ¼). Values in r²SCAN, PBEsol and LDA are each relaxed again in that functional, on its own lattice, and HSE06's are single points on the r²SCAN+rVV10 structures. Energies, gaps and charges are taken on four k-points that include Γ, after a search for lower electronic states, which also tries spin in the main method, and in the others if the gap is narrow. A gap is between the last filled and the first empty level there, a defect's included. The smooth cutoff is centred at 570 eV, or 510 eV in HSE06. The film is a bulk cell with no surfaces, whose plane is held at this strain from the same composition's stress-free polar phase (positive is tensile). It can stretch and shear out of that plane. The polar phase's long axis is a, its polar and spacer layers alternate along b, and its polar axis is c. Space groups are those of the pure oxides. The starting state was tested for a plateau by relaxing its atoms further, towards 0.001 eV/Å, and then its cell if they moved, and any fall of over 0.5 meV per formula unit was kept. The reversed states and any minimum on a route weren't tested so. The cations are in one fixed quasi-random arrangement. Coordinations are Hoppe's effective ones, with their weighted bond lengths. The dopants' and vacancies' sites aren't searched again in the reversed state, so it can differ in energy. Uniform reversal is a climbing elastic band on which the rows of anions along c are held in step, as is the ions' net shift along a and b. The atoms are otherwise free. A barrier is its top over the starting state. That top wasn't tested for a second unstable direction, so a lower way may lie beside it. The polarisation is half the charge that a reversal moves along c, by Berry phases. Those phases, and the images' and the reversed state's energies, are at (¼, ¼, ¼). The steepest slope is the field along c at which the band's own path would run downhill throughout. Nothing is relaxed in a field, so it only estimates the intrinsic coercive field. Real films switch by nuclei and moving walls, at lower fields. The free path holds no atoms, and its barrier depends on the cell's size. It was searched with PET-MAD, on which its way between the saddles rests. The other methods have only the saddle that is highest in the main one.", "known_errors": ["The checks against measurements give mean differences, for r²SCAN+rVV10 unless another method is named. Our marks were set beforehand. A value's is in brackets, and changes between compositions or stresses have to be within 50% of their size, with 80% going the right way.", "The polarisation by the tetragonal route, against spontaneous ones inferred from Y-doped HfO2 films: 12% off on 3 values (mark 20%). This met our marks.", "That polarisation, against √3 times the remanent one of (111) HfO2 films with Ce, Y or Zr: 2.1 times as large on 5 values (mark 20%); the changes are 46% off; 2 of 2 go the right way. This missed our marks. A remanent value counts only the part of a film that is polar and switches.", "The steepest slope of a uniform reversal's energy against its polarisation, on the route where it's least, against the coercive fields along c of (111) HfO2 films with Ce, Y or Zr: 7.7 times as large on 5 values (mark 50%). This missed our marks. Films switch by nuclei and moving walls.", "Barriers have no measured values. Other dopants weren't checked, nor the effects of vacancies or strain.", "VASP's r²SCAN+rVV10 differs by 4% on 22 barriers (of 74 meV per formula unit on average).", "In undoped crystals, on 24 barriers (of 106 meV per formula unit on average), the differences from the RPA are 5% for r²SCAN+rVV10, 7% for r²SCAN, 5% for PBEsol, 9% for LDA and 12% for HSE06.", "The free path is searched twice, the second time harder, and the lower sound one is kept. ", "Our DFT code warns that the Berry phases' mesh is coarse, but 2×2×4 k-points changed 15 polarisations by 0.3% at most.", "Another quasi-random arrangement of the dopants changed 48 uniform barriers by 11% on average, and 37 meV per formula unit at most."], "doubts": ["Some of these results are doubtful; see the notes after them."], "starting_state": {"r²SCAN+rVV10": {"a_b_c_A": [5.325, 5.093, 5.06], "angles_deg": [90.0, 90.2, 90.0], "volume_per_cation_site_A3": 34.31, "by_element": {"Ba": {"coordination": 7.0, "bond_A": 2.605, "bader_charge_e": 1.53}, "Hf": {"coordination": 6.6, "bond_A": 2.135, "bader_charge_e": 2.73}, "Zr": {"coordination": 6.6, "bond_A": 2.15, "bader_charge_e": 2.69}, "O": {"coordination": 3.3, "bond_A": 2.143, "bader_charge_e": -1.36}}, "mean_anion_shifts_from_fluorite_A": {"tetragonal_along_a": 0.363, "polar_along_c": 0.278, "antipolar_along_c": 0.276}, "mean_stress_in_the_plane_GPa": 4.2}, "gap_eV": {"r²SCAN+rVV10": 4.24, "HSE06": 5.32}}, "uniform_reversal": {"by the tetragonal structure": {"motion": "The threefold oxygens go back through their fluorite sites, and the same layers end polar.", "barrier_meV_per_formula_unit": {"r²SCAN+rVV10": 58.2, "LDA": 58.2, "HSE06": 51.4}, "polarisation_uC_per_cm2": {"r²SCAN+rVV10": 44.1, "r²SCAN": 41.9, "PBEsol": 45.3, "LDA": 47.5}, "steepest_slope_as_a_field_there_and_back_MV_per_cm": {"r²SCAN+rVV10": [12.2, 10.1], "LDA": [12.9, 6.6]}, "reversed_state's_energy_meV_per_formula_unit": {"r²SCAN+rVV10": 46.3, "r²SCAN": 42.9, "PBEsol": 40.4, "LDA": 43.2}, "no_field": "In r²SCAN and PBEsol the band takes another way, or is too irregular for one.", "r²SCAN+rVV10": {"tetragonal_minimum": "a distorted one, in which only 33% of the Hf and Zr that could have eight bonds keep them", "anions'_mean_travel_against_the_cations_A": 0.499, "effective_charge_of_an_anion_over_that_travel_e": -1.93, "images": {"charge_switched_uC_per_cm2": [0.0, 6.5, 15.2, 26.6, 47.3, 45.8, 51.9, 55.2, 60.3, 66.9, 74.7, 81.7, 88.3], "energy_meV_per_formula_unit": [0.0, 9.4, 31.5, 50.4, 54.3, 51.3, 44.8, 48.7, 55.3, 58.1, 56.0, 50.0, 46.3], "largest_force_left_eV_per_A": 0.08}}, "top": {"r²SCAN+rVV10": {"a_b_c_A": [5.325, 5.093, 5.085], "angles_deg": [91.0, 89.3, 90.0], "volume_per_cation_site_A3": 34.46, "by_element": {"Ba": {"coordination": 6.8, "bond_A": 2.562, "bader_charge_e": 1.53}, "Hf": {"coordination": 6.1, "bond_A": 2.119, "bader_charge_e": 2.73}, "Zr": {"coordination": 6.2, "bond_A": 2.136, "bader_charge_e": 2.69}, "O": {"coordination": 3.1, "bond_A": 2.131, "bader_charge_e": -1.36}}, "mean_anion_shifts_from_fluorite_A": {"tetragonal_along_a": 0.328, "polar_along_c": -0.097, "antipolar_along_c": -0.097}, "mean_stress_in_the_plane_GPa": 2.6}, "gap_eV": {"r²SCAN+rVV10": 4.34, "HSE06": 5.45}}}, "with the layers changing roles": {"motion": "The spacer layers turn polar as the polar ones turn into spacers. Halfway is the Pbcn structure, or the tetragonal one where the antipolar shift vanishes.", "barrier_meV_per_formula_unit": {"r²SCAN+rVV10": 39.2, "r²SCAN": 27.8, "PBEsol": 31.2, "LDA": 42.1, "HSE06": 24.8}, "HSE06_along_the_band": {"about": "The r²SCAN+rVV10 top is image 10, where the start is 0. HSE06 was run on each inner image whose r²SCAN+rVV10 energy over the start is positive and exceeds 80% of HSE06's at that top, and its highest counts as its top. Its own path wasn't relaxed.", "energy_by_image_meV_per_formula_unit": {"2": 17.8, "3": 12.7, "4": 7.9, "5": -3.9, "8": -8.3, "9": 10.3, "10": 20.2, "11": 20.5, "12": 24.8, "13": 22.3, "the band's end": 19.5}}, "polarisation_uC_per_cm2": {"r²SCAN+rVV10": 45.6, "r²SCAN": 43.2, "PBEsol": 46.2, "LDA": 49.0}, "steepest_slope_as_a_field_there_and_back_MV_per_cm": {"r²SCAN+rVV10": [15.2, 8.1], "r²SCAN": [16.3, 8.9], "PBEsol": [17.0, 9.7], "LDA": [17.2, 10.2]}, "reversed_state's_energy_meV_per_formula_unit": {"r²SCAN+rVV10": 23.0, "r²SCAN": 20.1, "PBEsol": 21.2, "LDA": 24.9}, "antipolar_shift_near_halfway_A": {"r²SCAN+rVV10": 0.25, "r²SCAN": 0.26, "PBEsol": 0.25, "LDA": 0.24}, "r²SCAN+rVV10": {"anions'_mean_travel_against_the_cations_A": 0.516, "effective_charge_of_an_anion_over_that_travel_e": -1.92, "images": {"charge_switched_uC_per_cm2": [0.0, 6.4, 14.1, 20.1, 30.5, 37.4, 43.6, 48.5, 52.7, 59.8, 67.8, 75.0, 80.4, 86.2, 91.2], "energy_meV_per_formula_unit": [0.0, 10.8, 28.0, 25.2, 26.6, 17.8, 7.3, 3.6, 16.8, 33.0, 39.2, 34.3, 36.0, 29.4, 23.0], "largest_force_left_eV_per_A": 0.08}}, "top": {"r²SCAN+rVV10": {"a_b_c_A": [5.325, 5.093, 5.139], "angles_deg": [90.3, 85.2, 90.0], "volume_per_cation_site_A3": 34.72, "by_element": {"Ba": {"coordination": 6.2, "bond_A": 2.558, "bader_charge_e": 1.54}, "Hf": {"coordination": 6.4, "bond_A": 2.115, "bader_charge_e": 2.72}, "Zr": {"coordination": 6.3, "bond_A": 2.126, "bader_charge_e": 2.68}, "O": {"coordination": 3.2, "bond_A": 2.125, "bader_charge_e": -1.35}}, "mean_anion_shifts_from_fluorite_A": {"tetragonal_along_a": 0.386, "polar_along_c": -0.1, "antipolar_along_c": 0.262}, "mean_stress_in_the_plane_GPa": -0.7}, "gap_eV": {"r²SCAN+rVV10": 4.09, "HSE06": 5.17}}}, "across the cation planes": {"motion": "The threefold oxygens go on through a plane of cations, by the Pbcm structure. That moves charge the opposite way to the other two routes.", "barrier_meV_per_formula_unit": {"r²SCAN+rVV10": 147.4, "r²SCAN": 161.8, "PBEsol": 149.4, "LDA": 143.1, "HSE06": 179.3}, "polarisation_uC_per_cm2": {"r²SCAN+rVV10": 65.5, "r²SCAN": 67.3, "PBEsol": 65.3, "LDA": 64.5}, "steepest_slope_as_a_field_there_and_back_MV_per_cm": {"r²SCAN+rVV10": [16.1, 16.0], "r²SCAN": [17.3, 16.9], "PBEsol": [16.5, 16.4], "LDA": [16.6, 16.7]}, "reversed_state's_energy_meV_per_formula_unit": {"r²SCAN+rVV10": 0.9, "r²SCAN": 0.9, "PBEsol": 0.7, "LDA": 0.5}, "r²SCAN+rVV10": {"anions'_mean_travel_against_the_cations_A": 0.688, "effective_charge_of_an_anion_over_that_travel_e": -2.07, "images": {"charge_switched_uC_per_cm2": [0.0, 7.7, 17.9, 31.2, 47.3, 65.4, 83.6, 99.8, 113.1, 123.3, 131.0], "energy_meV_per_formula_unit": [0.0, 8.1, 35.6, 81.2, 127.2, 147.2, 127.3, 81.4, 36.2, 9.0, 0.9], "largest_force_left_eV_per_A": 0.03}}, "top": {"r²SCAN+rVV10": {"a_b_c_A": [5.325, 5.093, 4.927], "angles_deg": [90.1, 90.0, 90.0], "volume_per_cation_site_A3": 33.41, "by_element": {"Ba": {"coordination": 7.5, "bond_A": 2.635, "bader_charge_e": 1.52}, "Hf": {"coordination": 6.3, "bond_A": 2.13, "bader_charge_e": 2.72}, "Zr": {"coordination": 6.1, "bond_A": 2.137, "bader_charge_e": 2.67}, "O": {"coordination": 3.0, "bond_A": 2.123, "bader_charge_e": -1.35}}, "mean_anion_shifts_from_fluorite_A": {"tetragonal_along_a": 0.358, "polar_along_c": 0.605, "antipolar_along_c": 0.605}, "mean_stress_in_the_plane_GPa": 4.7}, "gap_eV": {"r²SCAN+rVV10": 3.82, "HSE06": 4.89}}}}, "easiest_uniform_route": {"r²SCAN+rVV10": "with the layers changing roles", "HSE06": "with the layers changing roles"}, "lowest_free_path_found": {"search": "PET-MAD relaxed 14 paths, towards 3 reversed states. The one that was kept, by its r²SCAN+rVV10 top, began as the route across the cation planes, taken by single rows of oxygen. It has 8 high summits in PET-MAD, of which r²SCAN+rVV10 refined 3.", "barrier_meV_per_formula_unit": {"r²SCAN+rVV10": 29.8, "r²SCAN": 29.7, "PBEsol": 27.2, "LDA": 30.0}, "PET-MAD": {"deepest_well_on_the_way_under_both_polar_states_meV_per_formula_unit": 33}, "r²SCAN+rVV10": {"barrier_eV_per_cell": 0.95, "barrier_over_the_lowest_uniform_one": 0.76, "rows_of_oxygen_at_the_top": {"under a fifth of the way": 0, "on their way": 3, "over four fifths of the way": 5}}, "top": {"r²SCAN+rVV10": {"a_b_c_A": [5.325, 5.093, 5.07], "angles_deg": [92.6, 89.8, 90.0], "volume_per_cation_site_A3": 34.34, "by_element": {"Ba": {"coordination": 7.3, "bond_A": 2.642, "bader_charge_e": 1.55}, "Hf": {"coordination": 6.6, "bond_A": 2.136, "bader_charge_e": 2.73}, "Zr": {"coordination": 6.5, "bond_A": 2.145, "bader_charge_e": 2.68}, "O": {"coordination": 3.3, "bond_A": 2.139, "bader_charge_e": -1.35}}, "mean_anion_shifts_from_fluorite_A": {"tetragonal_along_a": 0.276, "polar_along_c": 0.859, "antipolar_along_c": 0.85}, "mean_stress_in_the_plane_GPa": 4.3}, "gap_eV": {"r²SCAN+rVV10": 4.44, "HSE06": 5.57}}}, "changes": {"from": "Hf0.5Zr0.5O2 with Ba on 3.12% of the cation sites and compensating vacancies on 1.56% of the O sites, as a (001) film at 0% biaxial strain", "the barrier to uniform reversal by the tetragonal structure, in meV per formula unit": {"r²SCAN+rVV10": -10.9, "LDA": -5.9, "HSE06": -10.1, "methods_agree_on_the_sign": "yes among these, but there is no value in r²SCAN and PBEsol"}, "the barrier to uniform reversal with the layers changing roles, in meV per formula unit": "Not compared, as the two cases' bands pass by different structures halfway.", "the barrier to uniform reversal across the cation planes, in meV per formula unit": {"r²SCAN+rVV10": 1.8, "r²SCAN": 5.0, "PBEsol": 2.4, "LDA": -1.1, "HSE06": 5.1, "methods_agree_on_the_sign": "too close to tell"}, "the barrier on the lowest free path found, in meV per formula unit": {"r²SCAN+rVV10": 0.4, "r²SCAN": 3.7, "PBEsol": 4.8, "LDA": 1.6, "methods_agree_on_the_sign": "too close to tell", "note": "The other case's record lists a doubt on this."}, "the polarisation that reverses by the tetragonal structure, in μC/cm²": {"r²SCAN+rVV10": -2.9, "r²SCAN": -3.5, "PBEsol": -2.6, "LDA": -2.0, "methods_agree_on_the_sign": "yes"}, "the polarisation that reverses across the cation planes, in μC/cm²": {"r²SCAN+rVV10": 1.5, "r²SCAN": 1.9, "PBEsol": 1.2, "LDA": 0.7, "methods_agree_on_the_sign": "yes"}}, "r²SCAN+rVV10_structure_at_the_top_with_the_layers_changing_roles": {"cell_A": [[10.649, 0.0, 0.0], [0.0, 10.186, 0.0], [0.858, -0.047, 10.242]], "fractional_positions": {"Ba": "0.9859 0.9704 0.9863", "Hf": "0.0226 0.9930 0.5429; 0.9787 0.2681 0.7777; 0.0298 0.4805 0.5207; 0.9787 0.7578 0.2805; 0.2803 0.2662 0.5222; 0.2701 0.7674 0.5375; 0.4821 0.2303 0.2567; 0.4818 0.2613 0.7831; 0.5061 0.4853 0.0398; 0.5253 0.4836 0.5291; 0.4753 0.7486 0.2757; 0.7379 0.0240 0.7612; 0.7586 0.2699 0.0401; 0.7781 0.2680 0.5294; 0.7523 0.7550 0.0425", "Zr": "0.9843 0.2278 0.2573; 0.0097 0.4928 0.0417; 0.9999 0.7208 0.7411; 0.2213 0.9987 0.2719; 0.2483 0.0264 0.7548; 0.2547 0.2617 0.0402; 0.2355 0.5226 0.2590; 0.2339 0.4944 0.7852; 0.2698 0.7699 0.0236; 0.5200 0.9885 0.0241; 0.5195 0.9890 0.5367; 0.4933 0.7289 0.7581; 0.7261 0.0107 0.2714; 0.7352 0.5190 0.2707; 0.7334 0.5014 0.7881; 0.7672 0.7701 0.5399", "O": "0.1443 0.1240 0.1340; 0.0591 0.0938 0.3705; 0.1838 0.1005 0.5834; 0.0810 0.1176 0.8204; 0.1068 0.3740 0.1683; 0.1914 0.4017 0.4188; 0.1184 0.3605 0.6562; 0.1337 0.3650 0.9138; 0.1600 0.6091 0.1039; 0.0650 0.6041 0.3609; 0.1571 0.6157 0.6333; 0.0703 0.6051 0.8756; 0.1142 0.8539 0.1641; 0.1564 0.8712 0.4171; 0.1202 0.8675 0.6651; 0.2009 0.8940 0.9015; 0.4052 0.1420 0.1001; 0.3145 0.1545 0.3511; 0.4147 0.1434 0.6310; 0.3203 0.1633 0.8704; 0.3595 0.3816 0.1638; 0.4418 0.3526 0.4171; 0.3679 0.3914 0.6591; 0.3875 0.3968 0.9114; 0.3993 0.6344 0.1313; 0.3142 0.6564 0.3717; 0.4156 0.6412 0.6037; 0.3233 0.6480 0.8579; 0.3602 0.8913 0.1556; 0.4079 0.8800 0.4134; 0.3731 0.8840 0.6607; 0.4486 0.8498 0.9159; 0.6419 0.1222 0.1274; 0.5611 0.0988 0.3681; 0.6712 0.1111 0.6014; 0.5688 0.1015 0.8539; 0.6080 0.3704 0.1647; 0.6883 0.4014 0.4233; 0.6175 0.3653 0.6629; 0.6347 0.3632 0.9122; 0.6489 0.6085 0.1173; 0.5650 0.6060 0.3664; 0.6586 0.6173 0.6365; 0.5755 0.6031 0.8813; 0.6021 0.8620 0.1567; 0.6607 0.8779 0.4161; 0.6214 0.8720 0.6691; 0.7133 0.9120 0.9290; 0.8854 0.1466 0.1165; 0.8124 0.1541 0.3615; 0.9148 0.1481 0.6209; 0.8211 0.1635 0.8661; 0.8581 0.3888 0.1657; 0.9384 0.3530 0.4178; 0.8666 0.3968 0.6606; 0.8818 0.4016 0.9147; 0.8995 0.6433 0.1258; 0.8144 0.6575 0.3735; 0.9169 0.6391 0.5993; 0.8272 0.6703 0.8647; 0.8413 0.8710 0.1766; 0.9108 0.8788 0.4294; 0.8749 0.8875 0.6842"}}, "notes_on_the_results": {"doubts": ["In r²SCAN the band by the tetragonal structure settled on another way than in r²SCAN+rVV10, so its top (49.9 meV per formula unit) isn't counted as this route's barrier.", "In PBEsol the band by the tetragonal structure settled on another way than in r²SCAN+rVV10, so its top (51.4 meV per formula unit) isn't counted as this route's barrier.", "In PET-MAD the free path passes through a structure 33 meV per formula unit below both polar states. The barrier that is given counts from the start, and the climb out of that structure is larger."]}, "run_times": ["tighter r²SCAN+rVV10 relaxations of the phases in our DFT code, 6 runs (95 atoms): 69 to 114 s each on 8 vCPUs (AMD EPYC 9755, Intel Xeon).", "one route's r²SCAN+rVV10 relaxations and elastic bands in our DFT code, with starts and steps from PET-MAD, 4 runs (95 atoms): 855 to 1,448 s each on 8 vCPUs (AMD EPYC 9755, Intel Xeon 6975P-C).", "a search for paths with PET-MAD, and its r²SCAN+rVV10 saddles in our DFT code, 2 runs (95 atoms): 1,318 to 2,638 s each on 16 vCPUs (Intel Xeon 6975P-C, Intel Xeon Platinum 8259CL).", "r²SCAN+rVV10 single points in our DFT code, with a search for lower electronic states and Bader charges (95 atoms): 1,863 s on 8 vCPUs (AMD EPYC 9755).", "the phases, bands and saddle relaxed again in r²SCAN, in our DFT code, with steps from PET-MAD (95 atoms): 4,137 s on 8 vCPUs (AMD EPYC 9755).", "tighter r²SCAN relaxations of the phases in our DFT code (95 atoms): 348 s on 8 vCPUs (AMD EPYC 9755).", "r²SCAN single points in our DFT code, with a search for lower electronic states (95 atoms): 1,057 s on 8 vCPUs (AMD EPYC 9755).", "the phases, bands and saddle relaxed again in PBEsol, in our DFT code, with steps from PET-MAD (95 atoms): 2,918 s on 8 vCPUs (AMD EPYC 9755).", "tighter PBEsol relaxations of the phases in our DFT code (95 atoms): 212 s on 8 vCPUs (AMD EPYC 9755).", "PBEsol single points in our DFT code, with a search for lower electronic states (95 atoms): 176 s on 8 vCPUs (AMD EPYC 9755).", "the phases, bands and saddle relaxed again in LDA, in our DFT code, with steps from PET-MAD (95 atoms): 1,756 s on 8 vCPUs (AMD EPYC 9755).", "tighter LDA relaxations of the phases in our DFT code (95 atoms): 218 s on 8 vCPUs (AMD EPYC 9755).", "LDA single points in our DFT code, with a search for lower electronic states (95 atoms): 166 s on 8 vCPUs (AMD EPYC 9755).", "HSE06 single points in our DFT code, with a search for lower electronic states, 3 runs (95 atoms): 16 to 101 s each on one H100.", "r²SCAN+rVV10 single points in our DFT code, with a search for lower electronic states and Berry phases (95 atoms): 2,330 s on 8 vCPUs (AMD EPYC 9755).", "r²SCAN single points in our DFT code, with a search for lower electronic states and Berry phases (95 atoms): 3,888 s on 8 vCPUs (AMD EPYC 9755).", "PBEsol single points in our DFT code, with a search for lower electronic states and Berry phases (95 atoms): 748 s on 8 vCPUs (AMD EPYC 9755).", "LDA single points in our DFT code, with a search for lower electronic states and Berry phases (95 atoms): 600 s on 8 vCPUs (AMD EPYC 9755)."]}